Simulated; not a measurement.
{"formula": "Zr6RuRh5", "space_group": "Cmmm", "property": "electric field gradients and quadrupole couplings", "method": {"name": "r²SCAN", "program": "dft", "known_error": "In our tests on 74 crystals, 83 quadrupole couplings of various elements lay typically 10% from the measured ones, and within 25% four times in five, though small ones can be far off."}, "notes": ["The gradients are for atoms at rest. Vzz is the tensor's principal value of largest size. A coupling is the size of eQVzz/h, for the isotope's tabulated quadrupole moment Q (Stone, IAEA, INDC(NDS)-0833, 2021). A site's number counts its element's sites in the structure's order."], "values": {"sites": {"Zr1": {"Vzz_1e21_V_per_m2": 1.34, "asymmetry": 0.38, "isotope": "91Zr", "quadrupole_coupling_size_MHz": 5.69, "highest_NQR_line_MHz": 1.66}, "Zr2": {"Vzz_1e21_V_per_m2": 1.17, "asymmetry": 0.32, "isotope": "91Zr", "quadrupole_coupling_size_MHz": 5.0, "highest_NQR_line_MHz": 1.47}, "Ru": {"Vzz_1e21_V_per_m2": -1.1, "asymmetry": 0.07, "Vzz_axis": "along c", "isotope": "101Ru", "quadrupole_coupling_size_MHz": 12.2, "highest_NQR_line_MHz": 3.65}, "Rh1": {"Vzz_1e21_V_per_m2": -2.13, "asymmetry": 0.54}, "Rh2": {"Vzz_1e21_V_per_m2": null}, "Rh3": {"Vzz_1e21_V_per_m2": -0.83, "asymmetry": 0.3}}}, "structure": {"cell": {"a": 4.67, "b": 14.08, "c": 6.425}, "sites": [["Zr", "4k", 0, 0, 0.2502], ["Zr", "8n", 0, 0.3332, 0.2489], ["Ru", "2b", 0.5, 0, 0], ["Rh", "2c", 0.5, 0, 0.5], ["Rh", "4i", 0, 0.1604, 0], ["Rh", "4j", 0, 0.1661, 0.5]], "relaxed_in": "r²SCAN", "starting_structure": "a calculated one from the Alexandria database"}, "ground_state": {"method": "r²SCAN", "program": "dft", "energy_above_hull_meV_per_atom": 69, "magnetic_order": "none"}, "notes_on_the_results": {"notes": ["In 10²¹ V/m², Vzz comes out as +0.28 (asymmetry 0.71) at Rh2. That isn't given as a value, since it changes much with the k-points.", "By Löwdin's projections, Ru's d orbitals hold 7.45 electrons, and dxy + dx²−y² − (dxz + dyz)/2 − dz² is +0.02, with z along the axis of Vzz. These counts move charge from anions to cations, so they compare only between sites with like neighbours, and to about 0.03 electron. A positive imbalance makes Vzz more positive, but uneven p orbitals, which aren't counted, often outweigh it.", "At Zr1, Zr2, Rh1 and Rh3, a coarser mesh of k-points may change the gradient by up to a quarter, or by 0.04 × 10²¹ V/m² where it is small."]}, "run_times": {"this_property": ["r²SCAN single point with electric field gradients, 2 runs (12 atoms): 17 s (432 k-points) and 24 s (900 k-points) on 16 vCPUs (Intel Xeon).", "r²SCAN single point (12 atoms, 432 k-points): 22 s on 16 vCPUs (Intel Xeon).", "Together these used 17 vCPU-minutes."]}}